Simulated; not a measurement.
{"material": "amorphous Al₄₆Hf₂₈Si₂₀La₆ oxide", "family": "amorphous high-κ oxides", "design": {"base": "Al", "second": "Si", "second_percent": 20, "third": "Hf", "third_percent": 28, "fourth": "La", "fourth_percent": 6, "nitrogen": 0}, "nominal_atomic_percent": {"Al": 16.79, "Hf": 10.22, "La": 2.19, "O": 63.5, "Si": 7.3}, "method": "The learned potential PET-MAD-S 1.6 cooled 6 melts of about 98 atoms (starting temperature 3800 to 4300 K) at 83 to 94 K/ps, with its pressure corrected to DFT's, to 45% of their starting temperature, and then to 300 K in a few ps. r²SCAN+rVV10 then relaxed each glass's atoms and volume at 0 K. Springs kept the hot anions from pairing. So fast a quench leaves more disorder than a real glass has, and the composition may really crystallise or unmix. VASP then calculated the cells in r²SCAN+rVV10 at one k-point, without spin. A cell counts as relaxed if no force is over 0.15 eV/Å. A learned potential proposes how the ions follow a strain or a field, and directions in which it slides are pinned. That can leave one cell's modulus a fifth too high. The moduli are Voigt's averages, an upper bound. Neighbours are counted within 1.32 times the cation's usual distance to its three nearest anions, and their means are over the cations. The mean bond length averages each kind of bond's median. The formation energy is from the elements' crystals and molecules, whose runs had their own cutoff and k-meshes, with no correction. The electrons' responses are plain r²SCAN's. The spectrum is of independent electrons on a finer mesh, with the empty bands raised by HSE06's shift. Tauc's line is fitted where α is 30,000 to 200,000 per cm, and no gap is given where it ends well below the cells' lowest transitions. The index is at 633 nm, from ε∞ in a finite field, with that spectrum's dispersion.", "check_against_measurements": {"summary": "Against measurements on dense films and bulk glasses of oxides and oxynitrides, this method's mean error, and its root-mean-square error in a change, were: density 1% low and 5% (45 cases); Young's modulus 18% low and 21% (29 cases); index 1% high and 3% (34 cases); dielectric constant κ 3% low and 37% (76 cases); Tauc gap 13% low and 23% (31 cases, and 1 with no value). Over amorphous materials of all sorts, they were 1% high and 2% for 50 bond lengths, and 1% high and 13% for 53 coordination numbers. No formation energy or thermal conductivity was compared.", "properties": {"density": {"bar": "met", "least_change_taken_as_resolved": "12%"}, "Young's modulus": {"bar": "missed, with an error in a change of 21% (23% among films), against a bar of 11% and 64% for predicting no change", "least_change_taken_as_resolved": "26%"}, "refractive index": {"bar": "missed, with an error in a change of 4.1% among films, against a bar of 3.5% and 19% for predicting no change", "least_change_taken_as_resolved": "7%"}, "dielectric constant κ": {"bar": "missed, with an error in a change of 37% (45% among films), against a bar of 15% and 90% for predicting no change", "least_change_taken_as_resolved": "57%"}, "Tauc gap": {"bar": "missed, with an error in a change of 23%, against a bar of 9% and 39% for predicting no change", "least_change_taken_as_resolved": "26%"}, "mean bond length": {"bar": "missed, with an error in a change of 2.7% among films, against a bar of 2% and 22% for predicting no change", "least_change_taken_as_resolved": "4%"}, "mean coordination number": {"bar": "missed, with an error in a change of 13% (15% among films), against a bar of 10% and 69% for predicting no change", "least_change_taken_as_resolved": "17%"}}}, "density_g_per_cm3": {"mean": 5.147, "standard_error": 0.067, "cells": 6}, "youngs_modulus_gpa": {"mean": 120.1, "standard_error": 3.868, "cells": 6}, "refractive_index": {"mean": 1.789, "standard_error": 0.009, "cells": 4}, "static_dielectric_constant": {"mean": 10.68, "standard_error": 0.348, "cells": 4}, "tauc_gap_ev": {"mean": 6.042, "standard_error": 0.031, "cells": 4}, "mean_coordination": {"mean": 5.107, "standard_error": 0.045, "cells": 6}, "mean_bond_length_angstrom": {"mean": 1.952, "standard_error": 0.005, "cells": 6}, "formation_energy_ev_per_atom": {"mean": -3.331, "standard_error": 0.007, "cells": 6}, "reuss_lower_bound_on_youngs_modulus_gpa": 107.387, "neighbours": {"Al": {"O": {"number": 4.485, "median_distance_angstrom": 1.799}}, "Hf": {"O": {"number": 6.267, "median_distance_angstrom": 2.115}}, "La": {"O": {"number": 7.846, "median_distance_angstrom": 2.564}}, "O": {"Al": {"number": 1.187, "median_distance_angstrom": 1.799}, "Hf": {"number": 1.005, "median_distance_angstrom": 2.115}, "La": {"number": 0.273, "median_distance_angstrom": 2.564}, "Si": {"number": 0.471, "median_distance_angstrom": 1.634}}, "Si": {"O": {"number": 4.093, "median_distance_angstrom": 1.634}}}, "spectrum": {"note": "Near and below the gap it includes the defect states that so fast a quench leaves.", "photon_energy_ev": [5.0, 5.5, 6.0, 6.5, 7.0, 7.5, 8.0, 8.5, 9.0], "epsilon_2": [0.0, 0.0, 0.022, 0.188, 0.683, 1.477, 2.162, 2.599, 2.855]}, "notes_on_the_results": {"remarks": ["HSE06's highest filled and lowest empty levels at Γ, which may be a defect's, lie 5.68, 5.77, 5.69, 5.47 eV apart in the cells. It puts the six levels on each side of the gap 1.25 eV further apart, on average, than r²SCAN does.", "Tauc's line is fitted to the cells' mean r²SCAN spectrum of independent electrons, raised by that much, where α is 30,000 to 200,000 cm⁻¹. α first reaches 10,000 cm⁻¹ at 6.25 eV and 100,000 cm⁻¹ at 7.00 eV.", "The cells' own indices are 1.762, 1.800, 1.796, 1.797, and those cells' mean density is 5.187 g/cm³."]}, "run_times": ["melt and quench on the learned potential PET-MAD-S 1.6 (with VASP's single points, to correct its pressure), 6 runs (96 to 104 atoms): 9,882 to 11,354 s each on 4 vCPUs (AMD EPYC).", "r²SCAN+rVV10 relaxation in VASP, 6 runs (96 to 104 atoms): 275 to 551 s each on 16 vCPUs (AMD EPYC, Intel Xeon).", "r²SCAN response to a field in VASP, 4 runs (96 to 101 atoms): 1,489 to 2,055 s each on 16 vCPUs (AMD EPYC).", "r²SCAN+rVV10 force constants in VASP, 4 runs (96 to 101 atoms): 424 to 991 s each on 16 vCPUs (AMD EPYC, Intel Xeon).", "r²SCAN+rVV10 elastic constants in VASP, 6 runs (96 to 104 atoms): 784 to 2,797 s each on 16 vCPUs (AMD EPYC).", "HSE06 levels in VASP, 4 runs (96 to 101 atoms): 220 to 248 s each on 16 vCPUs (AMD EPYC).", "r²SCAN optical spectrum in VASP, 4 runs (96 to 101 atoms): 485 to 686 s each on 16 vCPUs (AMD EPYC)."]}